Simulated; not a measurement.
{"formula": "Rb3NiF7", "space_group": "P4/mbm", "property": "orbital make-up of the electronic states", "method": {"name": "r²SCAN+U (U = 2.4 eV on Ni), with Löwdin's projections of the states", "program": "our DFT code", "known_error": "In our tests on eleven compounds of Cr to Ni, VASP's U, which acts on other orbitals than our DFT code's, gave the d states 1 to 9 points more of the valence edge, in one made the lowest empty state another band's, and moved the d states' centre up by up to 0.4 eV and the anion's p down by up to 0.6 in the five where those were compared, while another choice of orbitals often changes a share by 10 to 60% of itself."}, "notes": ["Our DFT code projects the states on free atoms' orbitals, made orthogonal by Löwdin's method, and our own script averages over energy, so counts and shares are approximate.", "A shell's centre is the mean energy of the middle 80% of its filled states, over all its element's atoms, and its marks are the means around their 10% and 90% points. Its count includes its share of the bonds, so a formally empty shell has one too.", "What a shell has below the lowest energy that is counted, as in the 2s bands of N, O and F, is left out, so its count can be short.", "Energies are from the valence-band top, and states are counted down to −12 eV, or −17 for Rb 4p. A shell may have gaps between its marks, so its centre is a mean and needn't be a level. Weight in a distant band can pull a mark far out, and the centre too.", "The U lowers the filled states of the shell that it acts on and raises the empty ones, so these figures depend on its size.", "The shares of the highest filled and the lowest empty state are means over any states that are degenerate with them. Those within 0.3 eV can differ, since a flatter band nearby can outweigh that state.", "The rest of the states lies in shells that aren't named, such as most elements' outer s, or in no orbital, as between the atoms. Most metals' empty p shells aren't projected on, so their neighbours' counts and shares take in part of that weight.", "These states are calculated without spin–orbit coupling, which would split Rb 4p.", "The remaining notes are on the crystal's structure and ground state.", "In a compound of low-spin Fe, Co or Ni without moments, the gap in r²SCAN+U can be too wide as well as too narrow."], "values": {"filled_shells": {"Rb 4p": {"electrons_per_atom": 6.0, "centre_eV": -7.82, "lower_mark_eV": -8.1, "upper_mark_eV": -7.2}, "Ni 3d": {"electrons_per_atom": 7.7, "centre_eV": -4.89, "lower_mark_eV": -5.8, "upper_mark_eV": -1.9}, "F 2p": {"electrons_per_atom": 5.6, "centre_eV": -2.68, "lower_mark_eV": -5.4, "upper_mark_eV": -0.5}}, "shares_within_0.3_eV_of_the_valence_band_top_percent": {"F 2p": 97, "the rest": 3}, "shares_within_0.3_eV_of_the_conduction_band_bottom_percent": {"Ni 3d": 53, "F 2p": 44, "the rest": 3}, "shares_of_the_highest_filled_state_percent": {"F 2p": 97, "the rest": 3}, "shares_of_the_lowest_empty_state_percent": {"Ni 3d": 54, "F 2p": 43, "the rest": 3}}, "structure": {"cell": {"a": 7.924, "c": 5.847}, "sites": [["Rb", "2a", 0, 0, 0], ["Rb", "4h", 0.189, 0.689, 0.5], ["Ni", "2d", 0, 0.5, 0], ["F", "2b", 0, 0, 0.5], ["F", "4g", 0.1585, 0.6585, 0], ["F", "8k", 0.3888, 0.8888, 0.2167]], "relaxed_in": "r²SCAN+U (U = 2.4 eV on Ni)", "starting_structure": "a measured one from the Crystallography Open Database"}, "ground_state": {"method": "r²SCAN+U", "program": "our DFT code", "energy_above_hull_meV_per_atom": 4, "magnetic_order": "none"}, "notes_on_the_results": {"notes": ["The highest energy at which Rb 4p holds most of the states is −7.41 eV, and the next band begins 1.50 eV above that."]}, "run_times": {"this_property": ["Our DFT code, r²SCAN+U single point with density of states (22 atoms, 80 k-points, 490-point k-mesh for the density of states): 45 s on 16 vCPUs (Intel Xeon)."]}}